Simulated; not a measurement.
{"title": "The resistivity that dilute H adds to TiSi2", "method": "Plane-wave PAW DFT in our DFT code, at 570 eV with a Fermi–Dirac smearing of 0.1 eV. In a small cell of 96 sites, r²SCAN relaxed each defect from one or more shaken starts with no symmetry, and the lowest end was searched for lower electronic and magnetic states in each functional but LAK, which is run without spin, and only where r²SCAN finds no moment. A moment that gains under 0.01 eV is dropped. That form, and up to two within 0.2 eV of it, were then relaxed with their symmetry held in a large cell of 192 sites at the crystal's own lattice, which chose between them. The resistivity is that of a lone defect in the infinite metal, to all orders in the large cell's self-consistent potential (on 3×3×3 k-points), and is averaged over its equivalent sites and orientations. One at.% is one defect for each 100 of the crystal's atoms. PBEsol, RPBE and LAK take the same structure, scaled to their own volume of the crystal. It's the cold, dilute limit, with no phonons, clusters or Kondo effect, and with no spin–orbit coupling unless that is named.", "our tests": "In our r²SCAN tests on about ten symmetric defects in six good metals, a denser mesh or a smearing of 0.04 eV changed the resistivity by at most 2%, and a cell of half the size by at most 4% (or 5% for one very weak scatterer). On 28 impurities' places, about twice as many fresh starts of the same kinds found nothing lower by more than about 0.01 eV, but other kinds of start often did. The functionals' spread is no bound on the error. Every guest between the sites also had a separate search, which began with it in a host atom's place. That found a lower form for about one in twelve, all in compounds, and their records give that form or tell of it. About half of all the guests between the sites also had a wider search in VASP, which led to a form lower than ours for about 4% of them, so some of the rest probably have one too. Where H, B, C, N, O, F, P, S, Cl or Ar stands for a host atom, it was also searched from farther off that site. That found a lower form or pair at about one site in five, as their records say. Other guests had that search only in a few roomy hosts. About 600 of the searched sites also had a wider search in VASP, which led to a still lower form or pair at about 4% of them, so some of the rest probably have one too.", "lab check": "This method passed its lab check on elemental metals. The main method differed from the measured residual resistivities of 67 solutes and vacancies, in 12 elemental metals, by 30% on average, where our limit for passing is 35%. The 6 vacancies were off by a factor of 1.6 on average (5 too high), and the 12 solutes in cobalt by a factor of 1.6 on average (11 too low). The worst was a magnetic solute, too low by a factor of 4.9 in r²SCAN, but within a quarter in three other functionals. The main method differed from 6 less certain values, among them Ru's only two, by a factor of 2.3 on average. We found no measurement for Rh, Ir or a compound.", "host": {"formula": "TiSi2", "structure": "C54", "space group": "Fddd (70)", "a, b and c in r²SCAN, Å": [4.779, 8.229, 8.523]}, "defects": [{"defect": "H between the sites", "the added resistivity in the dilute limit, in µΩ·cm per at.%, as a mean over directions": {"r²SCAN": 1.13, "PBEsol": 1.08, "RPBE": 1.15, "LAK": 1.15}, "the methods' range, as % of their mean": 6, "that resistivity along each axis, in r²SCAN": {"a": 1.11, "b": 1.21, "c": 1.08}, "that resistivity from the small cell, in r²SCAN": {"relaxed": 1.15}, "the relaxed defect, in r²SCAN": {"nearest atoms' distances from it, Å (and those of their sites in the perfect crystal)": ["1 Si at 1.79 (1.63)", "1 Si at 1.82 (1.71)", "1 Ti at 1.82 (1.83)", "1 Ti at 1.85 (1.85)"], "largest move of a host atom, Å": 0.17, "swelling of the crystal at a fixed number of sites, Å³, from the stress": 2.3, "Bader charge, e": -0.68, "host atoms' median Bader charges, e": {"Ti": 1.25, "Si": -0.62}}, "search": {"starts": 7, "of which ended in this form": 5, "next lowest ends, in r²SCAN": [{"eV higher, in the large cell": 0.08, "nearest atoms": {"Si": 2, "Ti": 2}, "shortest distance, Å": 1.73}]}}, {"defect": "H bound to a vacancy on the Ti site", "the added resistivity in the dilute limit, in µΩ·cm per at.%, as a mean over directions": {"r²SCAN": 30.1, "PBEsol": 30.9, "RPBE": 30.0, "LAK": 29.5}, "the methods' range, as % of their mean": 5, "that resistivity along each axis, in r²SCAN": {"a": 30.5, "b": 26.7, "c": 33.2}, "that resistivity from the small cell, in r²SCAN": {"relaxed": 30.0, "with the host's atoms left on their sites": 29.7}, "the relaxed defect, in r²SCAN": {"nearest atoms' distances from it, Å (and those of their sites in the perfect crystal)": ["1 Si at 1.72 (1.56)", "1 Ti at 1.84 (1.87)", "1 Si at 1.91 (1.93)"], "largest move of a host atom, Å": 0.17, "distance from the site's middle, Å": 1.66, "swelling of the crystal at a fixed number of sites, Å³, from the stress": -1.8, "Bader charge, e": -0.57, "host atoms' median Bader charges, e": {"Ti": 1.25, "Si": -0.63}}, "search": {"starts": 7, "of which ended in this form": 5, "next lowest ends, in r²SCAN": [{"eV higher, in the small cell": 0.37, "nearest atoms": {"Si": 2}, "shortest distance, Å": 1.65}, {"eV higher, in the small cell": 2.04, "nearest atoms": {"Si": 1}, "shortest distance, Å": 1.52}]}}, {"defect": "H bound to a vacancy on the Si site", "the added resistivity in the dilute limit, in µΩ·cm per at.%, as a mean over directions": {"r²SCAN": 27.3, "PBEsol": 27.0, "RPBE": 26.9, "LAK": 27.0}, "the methods' range, as % of their mean": 1, "that resistivity along each axis, in r²SCAN": {"a": 25.3, "b": 25.1, "c": 31.5}, "that resistivity from the small cell, in r²SCAN": {"relaxed": 27.2, "with the host's atoms left on their sites": 27.7}, "the relaxed defect, in r²SCAN": {"nearest atoms' distances from it, Å (and those of their sites in the perfect crystal)": ["1 Si at 1.87 (1.86)", "1 Ti at 1.89 (1.90)", "1 Ti at 1.89 (1.91)"], "largest move of a host atom, Å": 0.09, "distance from the site's middle, Å": 1.22, "swelling of the crystal at a fixed number of sites, Å³, from the stress": 0.4, "Bader charge, e": -0.55, "host atoms' median Bader charges, e": {"Ti": 1.25, "Si": -0.63}}, "search": {"starts": 7, "of which ended in this form": 2, "next lowest ends, in r²SCAN": [{"eV higher, in the large cell": 0.08, "nearest atoms": {"Si": 1, "Ti": 2}, "shortest distance, Å": 1.86}, {"eV higher, in the large cell": 0.14, "nearest atoms": {"Si": 1, "Ti": 1}, "shortest distance, Å": 1.64}, {"eV higher, in the small cell": 1.7, "nearest atoms": {"Ti": 3}, "shortest distance, Å": 1.86}]}}], "where it sits": {"about": "Each place's energy over the lowest one's, in eV, with any host atom that it replaces returned to the crystal. Vibrations are left out, and this doesn't say how much dissolves. The energies depend on the host's chemical potentials, and are given at the two outer bounds, where one of its own point defects costs nothing. A compound that forms a second phase first can stop an eV or more short of either. A functional is left out if those defects lack it, or if in it they would form by themselves. A place that is lowest at both bounds is lowest at any composition, and otherwise these don't settle it.", "at the bound that is rich in Ti": {"between the sites": {"r²SCAN": 0.0, "PBEsol": 0.0, "RPBE": 0.0}, "bound to a vacancy on the Ti site": {"r²SCAN": 3.85, "PBEsol": 3.92, "RPBE": 3.55}, "bound to a vacancy on the Si site": {"r²SCAN": 0.91, "PBEsol": 1.13, "RPBE": 0.85}}, "at the bound that is rich in Si": {"between the sites": {"r²SCAN": 0.0, "PBEsol": 0.0, "RPBE": 0.0}, "bound to a vacancy on the Ti site": {"r²SCAN": 0.19, "PBEsol": 0.39, "RPBE": 0.18}, "bound to a vacancy on the Si site": {"r²SCAN": 2.74, "PBEsol": 2.89, "RPBE": 2.53}}, "halfway between those": {"between the sites": {"r²SCAN": 0.0, "PBEsol": 0.0, "RPBE": 0.0}, "bound to a vacancy on the Ti site": {"r²SCAN": 2.02, "PBEsol": 2.15, "RPBE": 1.87}, "bound to a vacancy on the Si site": {"r²SCAN": 1.83, "PBEsol": 2.01, "RPBE": 1.69}}}, "series": ["The resistivity of H between the sites in conductors for wiring", "The resistivity of foreign atoms between the sites of TiSi2", "The resistivity of H in place of an atom in conductors for wiring", "The resistivity of foreign atoms on the Ti site of TiSi2", "The resistivity of foreign atoms on the Si site of TiSi2"], "structures, in r²SCAN": {"crystal": {"primitive vectors, Å": [[2.3894, 4.1146, 0.0], [-2.3894, 4.1146, 0.0], [2.3894, 0.0, 4.2614]], "atoms, Å": ["Ti 1.1947 6.172 2.1307", "Ti 0 4.1146 0", "Si 1.1947 0.7206 2.1307", "Si 1.1947 3.394 2.1307", "Si 0 1.3367 0", "Si 0 6.8926 0"], "supercell, in primitive vectors": [[2, 0, 2], [-4, 2, 2], [2, -4, -2]]}, "H between the sites": {"place in the crystal, Å": [-1.363, 3.583, 1.107], "nearest atoms, from there": ["H 0 0 0", "Si 0.183 1.417 1.078", "Si -1.113 -0.885 -1.129", "Ti 1.362 0.54 -1.085", "Ti 0.165 -1.532 1.017", "Si -1.054 1.916 -1.139", "Si -2.259 -0.2 1.046", "Si 2.591 -0.198 1.032", "Si 1.379 -2.27 -1.112", "Si 0.157 -0.196 -3.22", "Ti -1.024 0.535 3.153", "Si 1.364 -0.8 3.148", "Ti -2.213 2.582 1.02", "Ti -3.411 0.53 -1.107", "Si 1.365 3.325 -1.114", "Si -2.229 -2.872 1.023", "Ti 2.553 2.589 1.025", "Ti -1.026 -3.586 -1.108", "Si 1.393 1.861 3.186", "Si 2.563 -2.868 1.028", "Si 3.759 -0.807 -1.113", "Si -1.029 -2.248 3.153", "Si 0.168 3.975 1.018", "Si -2.23 1.248 -3.248", "Ti 0.17 2.591 -3.242", "Ti -2.234 -1.536 -3.256", "Si -3.437 -2.266 -1.116"]}, "H bound to a vacancy on the Ti site": {"place in the crystal, Å": [1.195, 6.172, 2.131], "nearest atoms, from there": ["H 0.012 -1.448 0.819", "Si -1.097 0.637 -2.04", "Si 1.116 -0.646 -2.053", "Si -1.152 -0.59 2.07", "Si 1.122 0.691 2.08", "Si -2.371 1.339 0.027", "Si 2.38 1.343 -0.025", "Si -2.424 -1.322 -0.046", "Si -0.005 2.781 -0.007", "Si 2.447 -1.338 0.021", "Si 0.002 -2.947 -0.029", "Ti 1.171 -2.079 2.107", "Ti 1.201 2.093 -2.156", "Ti -1.197 2.094 2.158", "Ti -1.202 -2.099 -2.158", "Si 1.207 -3.355 -2.14", "Si 1.191 3.378 2.12", "Si -1.193 3.379 -2.123", "Si 3.581 0.722 -2.137", "Si 3.587 -0.711 2.145", "Si -1.219 -3.443 2.16", "Si -3.59 0.736 2.143", "Si -3.593 -0.718 -2.147", "Si -0.022 -1.313 4.24", "Si -0.016 1.32 -4.255", "Si 0.016 -1.318 -4.257", "Si 0.011 1.323 4.268"]}, "H bound to a vacancy on the Si site": {"place in the crystal, Å": [1.195, 0.721, 2.131], "nearest atoms, from there": ["H -1.168 -0.078 0.337", "Si 1.2 0.601 2.137", "Ti -1.206 -0.695 2.118", "Si -1.194 0.613 -2.159", "Ti 1.19 -0.704 -2.14", "Si 0.004 2.631 -0.003", "Si 2.314 -1.386 0.013", "Ti -2.397 1.321 0.002", "Ti 2.421 1.348 0.001", "Si -2.366 -1.474 -0.014", "Ti 0.003 -2.829 0", "Si -1.156 -1.989 -2.106", "Si 1.162 2.007 -2.102", "Si 1.167 -2.018 2.108", "Si -1.173 2.048 2.117", "Ti 1.196 3.38 2.122", "Ti -1.198 3.389 -2.125", "Si 3.589 0.612 -2.134", "Si -3.601 0.61 2.134", "Ti -3.588 -0.725 -2.13", "Ti 3.594 -0.728 2.131", "Si -1.194 -3.495 2.133", "Si 1.199 -3.501 -2.133", "Ti 0 1.341 4.269", "Ti 0 1.347 -4.281", "Si -0.001 -1.435 4.268", "Si 0.007 -1.434 -4.278"]}}, "run_times": ["r²SCAN relaxation of the perfect crystal in our DFT code (6 atoms): 26 s on 8 vCPUs (AMD EPYC).", "r²SCAN relaxations from several starts, without symmetry, in our DFT code, 3 runs (96 to 97 atoms): 1,778 to 3,434 s each on 16 vCPUs (AMD EPYC).", "r²SCAN relaxation in our DFT code, 7 runs (192 to 193 atoms): 413 to 987 s each on 16 vCPUs (AMD EPYC).", "r²SCAN search for lower electronic states in our DFT code, 3 runs (96 to 97 atoms): 443 to 559 s each on 16 vCPUs (AMD EPYC).", "PBEsol stresses of the perfect crystal, for its volume, in our DFT code (6 atoms): 46 s on 8 vCPUs (AMD EPYC).", "PBEsol search for lower electronic states in our DFT code, 3 runs (96 to 97 atoms): 340 to 418 s each on 16 vCPUs (AMD EPYC).", "RPBE stresses of the perfect crystal, for its volume, in our DFT code (6 atoms): 32 s on 8 vCPUs (AMD EPYC).", "RPBE search for lower electronic states in our DFT code, 3 runs (96 to 97 atoms): 280 to 355 s each on 16 vCPUs (AMD EPYC).", "r²SCAN residual resistivity in our DFT code, 8 runs (96 to 193 atoms): 206 to 570 s each on 16 vCPUs (AMD EPYC).", "PBEsol residual resistivity in our DFT code, 3 runs (192 to 193 atoms): 431 to 488 s each on 16 vCPUs (AMD EPYC).", "RPBE residual resistivity in our DFT code, 3 runs (192 to 193 atoms): 425 to 477 s each on 16 vCPUs (AMD EPYC).", "LAK stresses of the perfect crystal, for its volume, in our DFT code (6 atoms): 49 s on 8 vCPUs (AMD EPYC).", "LAK residual resistivity in our DFT code, 3 runs (192 to 193 atoms): 408 to 585 s each on 16 vCPUs (AMD EPYC).", "r²SCAN single point on the perfect supercell in our DFT code, 2 runs (96 to 192 atoms): 23 to 41 s each on 16 vCPUs (AMD EPYC).", "PBEsol single point on the perfect supercell in our DFT code (192 atoms): 27 s on 16 vCPUs (AMD EPYC).", "RPBE single point on the perfect supercell in our DFT code (192 atoms): 26 s on 16 vCPUs (AMD EPYC).", "r²SCAN stresses of the perfect crystal, for its volume, in our DFT code (6 atoms): 47 s on 8 vCPUs (AMD EPYC)."]}